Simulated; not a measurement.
{"formula": "Zn2V2O7", "space_group": "C2/m", "property": "Seebeck coefficient against doping and temperature", "of": {"carriers": "electrons"}, "method": {"name": "Boltzmann equation at a constant relaxation time, on HSE06's bands with spin–orbit coupling, as our own script fitted them to its levels and r²SCAN's", "program": "The DFT code and BoltzTraP2 26.3.1"}, "notes": ["BoltzTraP2 interpolated the bands from 361 k-points that symmetry leaves distinct, and misses further points near the edges by about 1 meV.", "Each mass is that of one parabolic band with as many electrons and the same conductivity or Seebeck coefficient.", "The values without an axis are for grains of all orientations side by side. In so low a symmetry the axes are the conductivity's principal ones, which are found anew at each doping and temperature.", "While one sign of carrier conducts, the coefficient depends on how the relaxation time changes with energy, and not on its length. The second set of values has scattering in proportion to the density of states, which in doped crystals missed measurements by more, nearly always falling short, and sometimes had the wrong sign.", "Doping only moves the Fermi level in the static crystal's bands, which is crude at 10²¹ per cm³. Phonon drag and polarons are left out, and whether the crystal can be so doped or so heated isn't calculated.", "The remaining notes are on the crystal's structure and ground state.", "In our tests on thirteen oxides of pentavalent V, the gap in r²SCAN was from 13% narrower than the measured one to 30% wider, and more often wider."], "caution": "Some of these results are doubtful; see the notes after them.", "structure": {"cell": {"a": 6.576, "b": 8.436, "c": 4.98, "beta": 105.38}, "sites": [["Zn", "4g", 0, 0.3145, 0], ["V", "4i", 0.2353, 0, 0.4005], ["O", "2c", 0, 0, 0.5], ["O", "4i", 0.4223, 0, 0.7234], ["O", "8j", 0.2224, 0.1672, 0.2091]], "relaxed_in": "r²SCAN", "starting_structure": "a calculated one from the Materials Project"}, "values": {"net_doping_per_cm3": [1e+18, 1e+19, 1e+20, 1e+21], "seebeck_coefficient_microvolt_per_K": {"300 K": [-627, -431, -255, -132], "600 K": [-772, -574, -379, -198], "900 K": [-822, -624, -426, -232]}, "seebeck_coefficient_with_scattering_by_density_of_states_microvolt_per_K": {"300 K": [-502, -306, -123, -24], "600 K": [-645, -447, -254, -99], "900 K": [-728, -530, -334, -158]}, "seebeck_coefficient_by_axis_microvolt_per_K": {"best conducting": {"300 K": [-608, -412, -234, -143], "600 K": [-788, -590, -395, -210], "900 K": [-834, -636, -438, -243]}, "second": {"300 K": [-651, -456, -280, -115], "600 K": [-750, -552, -356, -176], "900 K": [-801, -602, -405, -213]}, "third": {"300 K": [-629, -433, -260, -145], "600 K": [-784, -586, -390, -209], "900 K": [-832, -633, -435, -241]}}, "conductivity_over_relaxation_time_1e18_per_ohm_m_s": {"300 K": [0.015, 0.15, 1.4, 11], "600 K": [0.01, 0.1, 1.0, 9.1], "900 K": [0.0081, 0.081, 0.81, 7.5]}, "conductivity_over_relaxation_time_by_axis_1e18_per_ohm_m_s": {"best conducting": {"300 K": [0.022, 0.22, 2.0, 15], "600 K": [0.014, 0.14, 1.3, 13], "900 K": [0.011, 0.11, 1.1, 11]}, "second": {"300 K": [0.017, 0.17, 1.6, 13], "600 K": [0.012, 0.12, 1.2, 9.9], "900 K": [0.0086, 0.086, 0.85, 7.7]}, "third": {"300 K": [0.0072, 0.071, 0.67, 5.4], "600 K": [0.0052, 0.052, 0.51, 4.7], "900 K": [0.0043, 0.043, 0.42, 4.0]}}, "fermi_level_above_the_conduction_band_bottom_eV": {"300 K": [-0.11, -0.05, 0.02, 0.1], "600 K": [-0.31, -0.2, -0.08, 0.06], "900 K": [-0.54, -0.37, -0.19, 0.0]}, "conductivity_mass_in_electron_masses": {"300 K": [1.8, 1.8, 2.0, 2.5], "600 K": [2.7, 2.7, 2.8, 3.1], "900 K": [3.5, 3.5, 3.5, 3.7]}, "seebeck_mass_in_electron_masses": {"300 K": [2.8, 2.9, 3.3, 5.1], "600 K": [4.3, 4.3, 4.4, 4.7], "900 K": [4.2, 4.2, 4.2, 4.2]}, "highest_power_factor_over_relaxation_time_1e10_W_per_m_K2_s": {"300 K": 20, "600 K": 35, "900 K": 41}, "doping_at_that_power_factor_per_cm3": {"300 K": 1e+21, "600 K": 1e+21, "900 K": 1e+21}, "seebeck_coefficient_at_that_power_factor_microvolt_per_K": {"300 K": -132, "600 K": -198, "900 K": -232}, "gap_of_these_bands_eV": 3.58}, "ground_state": {"method": "r²SCAN", "program": "dft", "energy_above_hull_meV_per_atom": 23, "magnetic_order": "none"}, "notes_on_the_results": {"notes": ["The bands are r²SCAN's, corrected by a fit to HSE06's own levels at 48 k-points. Near the edges the fit misses a point that is left out of it by about 5 meV, on average.", "The bands have a gap of 3.58 eV, against a gap of 2.40 eV in r²SCAN with spin–orbit coupling.", "Within 0.3 eV of their bottom, the conduction bands have minima at the zone-boundary point k = (0, 1, 0) (one valley), at a point near k = (0.46, 0.01, −0.29) (2 valleys, 0.07 eV higher) and at a point near k = (0.53, 0, −0.12) (2 valleys, 0.26 eV higher). Here k is in the reciprocal axes of the conventional cell. Valleys with a barrier of under 15 meV between them count as one.", "The highest power factor is sought among the dopings of 10¹⁷ to 10²¹ per cm³ that give the coefficient the carriers' own sign, and leave the Fermi level within 0.5 eV of the gap. At 300, 600 and 900 K it is still rising at one of those limits.", "The remaining notes are on the crystal's structure and ground state.", "The crystal lies 23 meV per atom above another structure of this formula, one from the Materials Project in space group C2/c."], "on_the_method": {"known_error": "In our only tests with gaps over 1 eV in r²SCAN, on three oxides and TiCoSb, whose gaps reach 2.2 eV, it fell short of all 14 measured coefficients, typically by a third."}}, "run_times": {"this_property": ["r²SCAN+SOC single point with band energies, 6 runs (11 atoms, 80 k-points): from 7 s (bands at 14 k-points) to 22 s (bands at 151 k-points) on 16 vCPUs (AMD EPYC), summing to 82 s.", "Gaussian-process model of a hybrid's correction to the bands, 3 runs: 1 to 2 s each on 4 vCPUs (AMD EPYC), summing to 5 s.", "HSE06+SOC single point with band energies, 2 runs (11 atoms, 36 k-points, light settings): 58 s (bands at 15 k-points) and 82 s (bands at 19 k-points) on 16 vCPUs (AMD EPYC).", "BoltzTraP2, band interpolation and Boltzmann transport (11 atoms, 9 bands, 361 irreducible k-points): 8 s on 4 vCPUs (AMD EPYC).", "BoltzTraP2, band interpolation and search for valleys (11 atoms, 9 bands, 361 irreducible k-points): 5 s on 4 vCPUs (AMD EPYC).", "Together these used 60 vCPU-minutes."]}}